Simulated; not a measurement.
{"material": "amorphous Si₁O₁.₄₅N₀.₃₆ on GaN", "family": "amorphous insulators on GaN and silicon carbide", "design": {"channel": "GaN", "host": "Si", "guest": null, "share": 0.3, "nitrogen": 0.2}, "what": "one periodic stack of amorphous Si₁O₁.₄₅N₀.₃₆ and GaN(0001), with two interfaces", "formula": "Ga120H18N138O72Si45", "method": "Quenched from the melt with the learned potential PET-MAD, and partly relaxed in r²SCAN with the channel's inner planes held. The barriers use this stack's line-up, HSE06 edges for the channel, and dielectric-dependent PBE0 edges for the vibrating glass. The channel is two mirrored halves, whose backs are capped with hydrogen and face each other across a gap.", "check_against_measurements": {"summary": "Barriers for holes were compared with 18 photoemission values from three groups, mostly of simple oxides on GaN. A change of insulator within one group's values was 0.63 eV off, against 1.03 eV for predicting no change, but among the metal oxides alone it was hardly better than predicting no change. Barriers for electrons failed the same check (1.6 eV off, no better than no change), and oxynitrides, the interface's own dipole and the other properties are unchecked.", "properties": {"barrier for holes": {"bar": "missed, with an error in a change of 0.63 eV, where 0.5 was allowed and predicting no change gives 1.03", "least_change_taken_as_resolved": "0.65 eV"}}, "failed": {"barrier for electrons": "an error in a change of 1.63 eV, against a bar of 0.50 and 1.60 for predicting no change"}}, "known_limit": "Against 12 measured cases on GaN and SiC, ten of this method's conduction edges were within about 0.8 eV, as often high as low. MgO's was about 3 eV too low, and that of an oxide of Al and Ti 1.5 eV too high. So a change in the barrier for electrons between insulators was no better than predicting none.", "caveats": ["By our own rule, a cell is partly crystallised if its cations' strongest Bragg peak is over half a perfect crystal's. Glassy ones have 0.15 to 0.4 of it, and some lie between.", "The hybrid's gaps of these glasses can miss those of real films by about 2 eV either way. Silica's is 9.9 eV against a measured 8.9 (Afanas'ev and Stesmans, 2000), and MgO's barriers on GaN are 2.3 eV for holes and 0.1 for electrons, against a measured 1.2 and 2.8 (Supardan and colleagues, 2019)."], "against_photoemission": "This very pair wasn't compared. In the check's SiO₂ on GaN, the barrier for holes is within 0.1 eV of the median of 2 series of measurements (whose values span 1.2 eV). Nitrogen moves the valence edge, and this design may miss by another amount.", "quench_ps": 13.8, "partly_crystallised": false, "strongest_bragg_peak_of_the_cations": 0.189, "barriers_ev": {"electrons": null, "holes": null}, "r2scan_gap_at_one_k_point_ev": 0.154, "largest_force_left_ev_angstrom": 0.053, "structure_from_learned_potential": {"lattice_angstrom": [[9.567, 5.524, 0.0], [-9.567, 5.524, 0.0], [0.0, 0.0, 46.967]], "sites_fractional": [["Ga", 0.9924, 0.4945, 0.596], ["Ga", 0.159, 0.8287, 0.5952], ["Ga", 0.0013, 0.998, 0.5967], ["Ga", 0.1684, 0.3294, 0.5978], ["Ga", 0.3306, 0.6679, 0.5979], ["Ga", 0.3441, 0.1688, 0.5975], ["Ga", 0.5036, 0.4977, 0.6008], ["Ga", 0.6632, 0.8352, 0.5953], ["Ga", 0.4972, 0.9999, 0.5967], ["Ga", 0.6819, 0.3359, 0.5961], ["Ga", 0.8314, 0.6704, 0.5948], ["Ga", 0.8461, 0.1666, 0.5982], ["N", 0.1633, 0.6618, 0.5842], ["N", 0.3301, 0.9955, 0.5837], ["N", 0.1734, 0.1666, 0.5843], ["N", 0.3355, 0.5003, 0.587], ["N", 0.4927, 0.8326, 0.5829], ["N", 0.5105, 0.3376, 0.5839], ["N", 0.6614, 0.6659, 0.5842], ["N", 0.8344, 0.9981, 0.5831], ["N", 0.6702, 0.1615, 0.5853], ["N", 0.8347, 0.5091, 0.5815], ["N", 0.996, 0.8338, 0.5815], ["N", 0.0076, 0.3359, 0.5824], ["Ga", 0.1663, 0.6656, 0.5421], ["Ga", 0.333, 0.9997, 0.5418], ["Ga", 0.1675, 0.1665, 0.5422], ["Ga", 0.3339, 0.4999, 0.5431], ["Ga", 0.4985, 0.8332, 0.5415], ["Ga", 0.5016, 0.3347, 0.5424], ["Ga", 0.6654, 0.6657, 0.5422], ["Ga", 0.8339, 0.0002, 0.5418], ["Ga", 0.6675, 0.1658, 0.5423], ["Ga", 0.8336, 0.5013, 0.5407], ["Ga", 0.9991, 0.8336, 0.5408], ["Ga", 0.0012, 0.3337, 0.5415], ["N", 0.0, 0.5, 0.5285], ["N", 0.1667, 0.8333, 0.5285], ["N", 0.0, 0.0, 0.5285], ["N", 0.1667, 0.3333, 0.5285], ["N", 0.3333, 0.6667, 0.5285], ["N", 0.3333, 0.1667, 0.5285], ["N", 0.5, 0.5, 0.5285], ["N", 0.6667, 0.8333, 0.5285], ["N", 0.5, 0.0, 0.5285], ["N", 0.6667, 0.3333, 0.5285], ["N", 0.8333, 0.6667, 0.5285], ["N", 0.8333, 0.1667, 0.5285], ["Ga", 0.0, 0.5, 0.4868], ["Ga", 0.1667, 0.8333, 0.4868], ["Ga", 0.0, 0.0, 0.4868], ["Ga", 0.1667, 0.3333, 0.4868], ["Ga", 0.3333, 0.6667, 0.4868], ["Ga", 0.3333, 0.1667, 0.4868], ["Ga", 0.5, 0.5, 0.4868], ["Ga", 0.6667, 0.8333, 0.4868], ["Ga", 0.5, 0.0, 0.4868], ["Ga", 0.6667, 0.3333, 0.4868], ["Ga", 0.8333, 0.6667, 0.4868], ["Ga", 0.8333, 0.1667, 0.4868], ["N", 0.1667, 0.6667, 0.4732], ["N", 0.3333, 1.0, 0.4732], ["N", 0.1667, 0.1667, 0.4732], ["N", 0.3333, 0.5, 0.4732], ["N", 0.5, 0.8333, 0.4732], ["N", 0.5, 0.3333, 0.4732], ["N", 0.6667, 0.6667, 0.4732], ["N", 0.8333, 1.0, 0.4732], ["N", 0.6667, 0.1667, 0.4732], ["N", 0.8333, 0.5, 0.4732], ["N", 0.0, 0.8333, 0.4732], ["N", 1.0, 0.3333, 0.4732], ["Ga", 0.1667, 0.6667, 0.4315], ["Ga", 0.3333, 1.0, 0.4315], ["Ga", 0.1667, 0.1667, 0.4315], ["Ga", 0.3333, 0.5, 0.4315], ["Ga", 0.5, 0.8333, 0.4315], ["Ga", 0.5, 0.3333, 0.4315], ["Ga", 0.6667, 0.6667, 0.4315], ["Ga", 0.8333, 1.0, 0.4315], ["Ga", 0.6667, 0.1667, 0.4315], ["Ga", 0.8333, 0.5, 0.4315], ["Ga", 0.0, 0.8333, 0.4315], ["Ga", 1.0, 0.3333, 0.4315], ["N", 0.0, 0.5, 0.4179], ["N", 0.1667, 0.8333, 0.4179], ["N", 0.0, 0.0, 0.4179], ["N", 0.1667, 0.3333, 0.4179], ["N", 0.3333, 0.6667, 0.4179], ["N", 0.3333, 0.1667, 0.4179], ["N", 0.5, 0.5, 0.4179], ["N", 0.6667, 0.8333, 0.4179], ["N", 0.5, 0.0, 0.4179], ["N", 0.6667, 0.3333, 0.4179], ["N", 0.8333, 0.6667, 0.4179], ["N", 0.8333, 0.1667, 0.4179], ["Ga", 0.0, 0.5, 0.3762], ["Ga", 0.1667, 0.8333, 0.3762], ["Ga", 0.0, 0.0, 0.3762], ["Ga", 0.1667, 0.3333, 0.3762], ["Ga", 0.3333, 0.6667, 0.3762], ["Ga", 0.3333, 0.1667, 0.3762], ["Ga", 0.5, 0.5, 0.3762], ["Ga", 0.6667, 0.8333, 0.3762], ["Ga", 0.5, 0.0, 0.3762], ["Ga", 0.6667, 0.3333, 0.3762], ["Ga", 0.8333, 0.6667, 0.3762], ["Ga", 0.8333, 0.1667, 0.3762], ["N", 0.1667, 0.6667, 0.3626], ["N", 0.3333, 1.0, 0.3626], ["N", 0.1667, 0.1667, 0.3626], ["N", 0.3333, 0.5, 0.3626], ["N", 0.5, 0.8333, 0.3626], ["N", 0.5, 0.3333, 0.3626], ["N", 0.6667, 0.6667, 0.3626], ["N", 0.8333, 1.0, 0.3626], ["N", 0.6667, 0.1667, 0.3626], ["N", 0.8333, 0.5, 0.3626], ["N", 0.0, 0.8333, 0.3626], ["N", 1.0, 0.3333, 0.3626], ["H", 0.3333, 1.0, 0.3409], ["H", 0.1667, 0.1667, 0.3409], ["H", 0.3333, 0.5, 0.3409], ["H", 0.5, 0.8333, 0.3409], ["H", 0.6667, 0.6667, 0.3409], ["H", 0.6667, 0.1667, 0.3409], ["H", 0.8333, 0.5, 0.3409], ["H", 0.0, 0.8333, 0.3409], ["H", 1.0, 0.3333, 0.3409], ["Ga", 0.0032, 0.4972, 0.0028], ["Ga", 0.1691, 0.8302, 0.0001], ["Ga", 0.009, 1.0, 0.9939], ["Ga", 0.1737, 0.3343, 0.0036], ["Ga", 0.3434, 0.66, 0.9956], ["Ga", 0.3399, 0.1614, 0.0037], ["Ga", 0.5027, 0.4909, 0.0008], ["Ga", 0.6715, 0.8402, 0.9987], ["Ga", 0.4963, 0.9857, 0.0018], ["Ga", 0.6721, 0.3283, 0.0032], ["Ga", 0.835, 0.6646, 0.0024], ["Ga", 0.8427, 0.1665, 0.0002], ["N", 0.1766, 0.6653, 0.0114], ["N", 0.3343, 0.9933, 0.0158], ["N", 0.1703, 0.1622, 0.0126], ["N", 0.3396, 0.4987, 0.0145], ["N", 0.5016, 0.8221, 0.0142], ["N", 0.5049, 0.3277, 0.0162], ["N", 0.6673, 0.6672, 0.0117], ["N", 0.844, 0.9986, 0.0123], ["N", 0.6694, 0.157, 0.0131], ["N", 0.8362, 0.5, 0.0161], ["N", 0.0024, 0.8344, 0.012], ["N", 0.0063, 0.333, 0.0155], ["Ga", 0.1696, 0.6672, 0.0544], ["Ga", 0.3336, 0.9988, 0.0564], ["Ga", 0.1658, 0.1647, 0.0551], ["Ga", 0.3345, 0.5012, 0.0556], ["Ga", 0.4998, 0.8305, 0.0552], ["Ga", 0.5006, 0.3332, 0.0567], ["Ga", 0.6662, 0.6673, 0.0547], ["Ga", 0.8353, 0.9994, 0.0542], ["Ga", 0.6671, 0.1647, 0.0553], ["Ga", 0.8336, 0.5002, 0.0567], ["Ga", 0.0009, 0.8352, 0.0546], ["Ga", 0.0002, 0.333, 0.0564], ["N", 0.0, 0.5, 0.0689], ["N", 0.1667, 0.8333, 0.0689], ["N", 0.0, 0.0, 0.0689], ["N", 0.1667, 0.3333, 0.0689], ["N", 0.3333, 0.6667, 0.0689], ["N", 0.3333, 0.1667, 0.0689], ["N", 0.5, 0.5, 0.0689], ["N", 0.6667, 0.8333, 0.0689], ["N", 0.5, 0.0, 0.0689], ["N", 0.6667, 0.3333, 0.0689], ["N", 0.8333, 0.6667, 0.0689], ["N", 0.8333, 0.1667, 0.0689], ["Ga", 0.0, 0.5, 0.1106], ["Ga", 0.1667, 0.8333, 0.1106], ["Ga", 0.0, 0.0, 0.1106], ["Ga", 0.1667, 0.3333, 0.1106], ["Ga", 0.3333, 0.6667, 0.1106], ["Ga", 0.3333, 0.1667, 0.1106], ["Ga", 0.5, 0.5, 0.1106], ["Ga", 0.6667, 0.8333, 0.1106], ["Ga", 0.5, 0.0, 0.1106], ["Ga", 0.6667, 0.3333, 0.1106], ["Ga", 0.8333, 0.6667, 0.1106], ["Ga", 0.8333, 0.1667, 0.1106], ["N", 0.1667, 0.6667, 0.1242], ["N", 0.3333, 1.0, 0.1242], ["N", 0.1667, 0.1667, 0.1242], ["N", 0.3333, 0.5, 0.1242], ["N", 0.5, 0.8333, 0.1242], ["N", 0.5, 0.3333, 0.1242], ["N", 0.6667, 0.6667, 0.1242], ["N", 0.8333, 1.0, 0.1242], ["N", 0.6667, 0.1667, 0.1242], ["N", 0.8333, 0.5, 0.1242], ["N", 0.0, 0.8333, 0.1242], ["N", 1.0, 0.3333, 0.1242], ["Ga", 0.1667, 0.6667, 0.1659], ["Ga", 0.3333, 1.0, 0.1659], ["Ga", 0.1667, 0.1667, 0.1659], ["Ga", 0.3333, 0.5, 0.1659], ["Ga", 0.5, 0.8333, 0.1659], ["Ga", 0.5, 0.3333, 0.1659], ["Ga", 0.6667, 0.6667, 0.1659], ["Ga", 0.8333, 1.0, 0.1659], ["Ga", 0.6667, 0.1667, 0.1659], ["Ga", 0.8333, 0.5, 0.1659], ["Ga", 0.0, 0.8333, 0.1659], ["Ga", 1.0, 0.3333, 0.1659], ["N", 0.0, 0.5, 0.1795], ["N", 0.1667, 0.8333, 0.1795], ["N", 0.0, 0.0, 0.1795], ["N", 0.1667, 0.3333, 0.1795], ["N", 0.3333, 0.6667, 0.1795], ["N", 0.3333, 0.1667, 0.1795], ["N", 0.5, 0.5, 0.1795], ["N", 0.6667, 0.8333, 0.1795], ["N", 0.5, 0.0, 0.1795], ["N", 0.6667, 0.3333, 0.1795], ["N", 0.8333, 0.6667, 0.1795], ["N", 0.8333, 0.1667, 0.1795], ["Ga", 0.0, 0.5, 0.2212], ["Ga", 0.1667, 0.8333, 0.2212], ["Ga", 0.0, 0.0, 0.2212], ["Ga", 0.1667, 0.3333, 0.2212], ["Ga", 0.3333, 0.6667, 0.2212], ["Ga", 0.3333, 0.1667, 0.2212], ["Ga", 0.5, 0.5, 0.2212], ["Ga", 0.6667, 0.8333, 0.2212], ["Ga", 0.5, 0.0, 0.2212], ["Ga", 0.6667, 0.3333, 0.2212], ["Ga", 0.8333, 0.6667, 0.2212], ["Ga", 0.8333, 0.1667, 0.2212], ["N", 0.1667, 0.6667, 0.2348], ["N", 0.3333, 1.0, 0.2348], ["N", 0.1667, 0.1667, 0.2348], ["N", 0.3333, 0.5, 0.2348], ["N", 0.5, 0.8333, 0.2348], ["N", 0.5, 0.3333, 0.2348], ["N", 0.6667, 0.6667, 0.2348], ["N", 0.8333, 1.0, 0.2348], ["N", 0.6667, 0.1667, 0.2348], ["N", 0.8333, 0.5, 0.2348], ["N", 0.0, 0.8333, 0.2348], ["N", 1.0, 0.3333, 0.2348], ["H", 0.3333, 1.0, 0.2565], ["H", 0.1667, 0.1667, 0.2565], ["H", 0.3333, 0.5, 0.2565], ["H", 0.5, 0.8333, 0.2565], ["H", 0.6667, 0.6667, 0.2565], ["H", 0.6667, 0.1667, 0.2565], ["H", 0.8333, 0.5, 0.2565], ["H", 0.0, 0.8333, 0.2565], ["H", 1.0, 0.3333, 0.2565], ["N", 0.7477, 0.165, 0.8385], ["N", 0.4631, 0.4233, 0.9628], ["O", 0.7451, 0.403, 0.8563], ["N", 0.503, 0.2772, 0.9159], ["O", 0.5797, 0.1937, 0.677], ["O", 0.0222, 0.8264, 0.6807], ["O", 0.7049, 0.6941, 0.9217], ["Si", 0.9909, 0.8295, 0.6476], ["Si", 0.7709, 0.7742, 0.8484], ["N", 0.7319, 0.3374, 0.724], ["Si", 0.5079, 0.804, 0.8737], ["O", 0.6257, 0.1026, 0.9305], ["Si", 0.8282, 0.4793, 0.9526], ["O", 0.4498, 0.1003, 0.8306], ["N", 0.3338, 0.5028, 0.7309], ["N", 0.9347, 0.2005, 0.6352], ["Si", 0.3391, 0.1595, 0.8349], ["O", 0.2219, 0.8698, 0.7202], ["O", 0.0175, 0.5401, 0.7887], ["Si", 0.6174, 0.3548, 0.7412], ["Si", 0.2007, 0.5881, 0.8632], ["Si", 0.1233, 0.9575, 0.7972], ["Si", 0.2127, 0.5887, 0.6651], ["Si", 0.9283, 0.3434, 0.6474], ["O", 0.8255, 0.9355, 0.6985], ["O", 0.7386, 0.8948, 0.7657], ["O", 0.9943, 0.1465, 0.8471], ["Si", 0.3135, 0.5888, 0.7572], ["N", 0.6474, 0.7832, 0.871], ["O", 0.2702, 0.0429, 0.7797], ["O", 0.3545, 0.3284, 0.6908], ["O", 0.6036, 0.7381, 0.726], ["N", 0.156, 0.6368, 0.6912], ["O", 0.2964, 0.0238, 0.6756], ["Si", 0.7055, 0.6191, 0.7978], ["Si", 0.0322, 0.2034, 0.949], ["Si", 0.512, 0.3096, 0.9513], ["Si", 0.7607, 0.2734, 0.8665], ["Si", 0.9771, 0.0564, 0.7106], ["O", 0.9164, 0.896, 0.86], ["O", 0.1041, 0.0632, 0.891], ["O", 0.7885, 0.6477, 0.8626], ["O", 0.5464, 0.4337, 0.7268], ["Si", 0.5036, 0.8445, 0.6506], ["N", 0.1649, 0.0317, 0.8321], ["Si", 0.3689, 0.2106, 0.7758], ["Si", 0.6738, 0.5714, 0.6583], ["O", 0.3468, 0.4045, 0.913], ["Si", 0.9058, 0.191, 0.8252], ["N", 0.857, 0.5419, 0.9176], ["N", 0.8996, 0.3438, 0.8875], ["O", 0.3026, 0.5107, 0.6684], ["O", 0.8238, 0.6863, 0.6372], ["Si", 0.0555, 0.359, 0.8972], ["Si", 0.1164, 0.4968, 0.8049], ["Si", 0.8925, 0.0219, 0.7713], ["O", 0.8797, 0.1213, 0.7945], ["O", 0.1826, 0.3394, 0.9614], ["O", 0.5641, 0.8535, 0.9115], ["O", 0.9816, 0.8279, 0.9195], ["Si", 0.3447, 0.4544, 0.9466], ["N", 0.4364, 0.9159, 0.9636], ["O", 0.3505, 0.6853, 0.8787], ["O", 0.8373, 0.3744, 0.6238], ["Si", 0.9831, 0.6512, 0.7746], ["O", 0.3693, 0.2663, 0.8082], ["Si", 0.6035, 0.7432, 0.7602], ["O", 0.6738, 0.6861, 0.6786], ["O", 0.1781, 0.8808, 0.9621], ["O", 0.5455, 0.4667, 0.8744], ["Si", 0.4428, 0.098, 0.6586], ["O", 0.0368, 0.1704, 0.6845], ["Si", 0.6667, 0.8063, 0.6965], ["O", 0.9011, 0.2009, 0.9632], ["O", 0.0094, 0.3561, 0.8218], ["Si", 0.9752, 0.5173, 0.8994], ["Si", 0.722, 0.3358, 0.6891], ["Si", 0.5239, 0.1342, 0.9093], ["O", 0.4568, 0.7214, 0.7711], ["O", 0.3913, 0.1451, 0.9641], ["O", 0.3116, 0.2598, 0.7492], ["O", 0.8455, 0.9625, 0.911], ["O", 0.3651, 0.0011, 0.9163], ["O", 0.1047, 0.0244, 0.7145], ["Si", 0.0532, 0.0424, 0.857], ["Si", 0.0406, 0.1474, 0.6507], ["O", 0.079, 0.6221, 0.8748], ["Si", 0.5762, 0.9462, 0.9434], ["O", 0.2112, 0.2798, 0.6401], ["O", 0.2223, 0.4839, 0.7837], ["O", 0.0736, 0.7947, 0.7933], ["O", 0.5333, 0.2609, 0.7681], ["Si", 0.3784, 0.3868, 0.725], ["O", 0.5033, 0.9059, 0.8501], ["N", 0.5107, 0.4832, 0.6414], ["O", 0.2118, 0.6094, 0.8296], ["O", 0.7182, 0.4664, 0.6721], ["O", 0.3652, 0.6026, 0.9577], ["O", 0.0971, 0.7927, 0.6316], ["O", 0.3421, 0.7149, 0.6404], ["O", 0.9511, 0.105, 0.7411], ["O", 0.6277, 0.4854, 0.8199], ["Si", 0.3327, 0.976, 0.9505], ["O", 0.6057, 0.6056, 0.7714], ["O", 0.0463, 0.2332, 0.9151], ["O", 0.0067, 0.9838, 0.7827], ["N", 0.5959, 0.1506, 0.8778], ["O", 0.8588, 0.3291, 0.6776], ["O", 0.1659, 0.4286, 0.8714], ["O", 0.0897, 0.4931, 0.9181], ["O", 0.4302, 0.1797, 0.6318], ["Si", 0.5663, 0.0715, 0.8455], ["O", 0.0049, 0.6592, 0.7404], ["Si", 0.8453, 0.6848, 0.9273], ["Si", 0.3516, 0.4005, 0.661], ["Si", 0.1523, 0.699, 0.7231], ["Si", 0.6715, 0.4945, 0.8528], ["O", 0.6264, 0.8467, 0.6325], ["N", 0.0394, 0.054, 0.9527], ["Si", 0.4269, 0.3407, 0.8925], ["Si", 0.0023, 0.9849, 0.9185], ["O", 0.235, 0.6725, 0.748], ["O", 0.6735, 0.9036, 0.9611], ["O", 0.0851, 0.486, 0.6414], ["O", 0.3486, 0.2272, 0.8666], ["O", 0.8193, 0.5926, 0.7806], ["N", 0.6722, 0.3502, 0.9632], ["N", 0.0076, 0.9882, 0.6375], ["O", 0.4828, 0.9814, 0.6414], ["Si", 0.7013, 0.8223, 0.9054], ["N", 0.7501, 0.7666, 0.8144], ["Si", 0.1656, 0.9377, 0.698], ["O", 0.9616, 0.4825, 0.9653], ["O", 0.833, 0.636, 0.9618], ["O", 0.5522, 0.8469, 0.6829]]}, "structure_after_r2scan": {"lattice_angstrom": [[9.567, 5.524, 0.0], [-9.567, 5.524, 0.0], [0.0, 0.0, 46.967]], "sites_fractional": [["Ga", 0.9926, 0.4961, 0.5978], ["Ga", 0.1556, 0.8295, 0.5958], ["Ga", 0.9993, 0.9997, 0.5966], ["Ga", 0.1667, 0.3304, 0.5981], ["Ga", 0.3288, 0.6696, 0.5978], ["Ga", 0.3411, 0.1698, 0.5976], ["Ga", 0.5004, 0.4991, 0.6007], ["Ga", 0.6607, 0.8368, 0.5959], ["Ga", 0.4943, 0.0005, 0.5971], ["Ga", 0.6781, 0.3359, 0.5967], ["Ga", 0.8293, 0.6711, 0.5955], ["Ga", 0.8414, 0.1673, 0.5985], ["N", 0.1616, 0.6637, 0.5843], ["N", 0.3274, 0.9961, 0.5839], ["N", 0.1714, 0.1678, 0.584], ["N", 0.3329, 0.5016, 0.5866], ["N", 0.4907, 0.8338, 0.5828], ["N", 0.5082, 0.3385, 0.584], ["N", 0.6599, 0.6677, 0.5843], ["N", 0.8318, 0.9994, 0.5832], ["N", 0.6664, 0.1613, 0.5849], ["N", 0.8347, 0.5103, 0.5821], ["N", 0.9931, 0.8346, 0.5815], ["N", 0.0049, 0.3368, 0.5829], ["Ga", 0.1657, 0.6656, 0.5425], ["Ga", 0.3326, 0.9996, 0.5422], ["Ga", 0.1674, 0.1668, 0.5423], ["Ga", 0.3334, 0.5, 0.5432], ["Ga", 0.4984, 0.8335, 0.5417], ["Ga", 0.5016, 0.3348, 0.5426], ["Ga", 0.6653, 0.6662, 0.5425], ["Ga", 0.8335, 0.0003, 0.5421], ["Ga", 0.6669, 0.1656, 0.5425], ["Ga", 0.834, 0.5018, 0.5414], ["Ga", 0.9987, 0.8335, 0.541], ["Ga", 0.001, 0.3341, 0.542], ["N", 0.0, 0.5, 0.5285], ["N", 0.1667, 0.8333, 0.5285], ["N", 0.0, 0.0, 0.5285], ["N", 0.1667, 0.3333, 0.5285], ["N", 0.3333, 0.6667, 0.5285], ["N", 0.3333, 0.1667, 0.5285], ["N", 0.5, 0.5, 0.5285], ["N", 0.6667, 0.8333, 0.5285], ["N", 0.5, 0.0, 0.5285], ["N", 0.6667, 0.3333, 0.5285], ["N", 0.8333, 0.6667, 0.5285], ["N", 0.8333, 0.1667, 0.5285], ["Ga", 0.0, 0.5, 0.4868], ["Ga", 0.1667, 0.8333, 0.4868], ["Ga", 0.0, 0.0, 0.4868], ["Ga", 0.1667, 0.3333, 0.4868], ["Ga", 0.3333, 0.6667, 0.4868], ["Ga", 0.3333, 0.1667, 0.4868], ["Ga", 0.5, 0.5, 0.4868], ["Ga", 0.6667, 0.8333, 0.4868], ["Ga", 0.5, 0.0, 0.4868], ["Ga", 0.6667, 0.3333, 0.4868], ["Ga", 0.8333, 0.6667, 0.4868], ["Ga", 0.8333, 0.1667, 0.4868], ["N", 0.1667, 0.6667, 0.4732], ["N", 0.3333, 1.0, 0.4732], ["N", 0.1667, 0.1667, 0.4732], ["N", 0.3333, 0.5, 0.4732], ["N", 0.5, 0.8333, 0.4732], ["N", 0.5, 0.3333, 0.4732], ["N", 0.6667, 0.6667, 0.4732], ["N", 0.8333, 1.0, 0.4732], ["N", 0.6667, 0.1667, 0.4732], ["N", 0.8333, 0.5, 0.4732], ["N", 0.0, 0.8333, 0.4732], ["N", 1.0, 0.3333, 0.4732], ["Ga", 0.1667, 0.6667, 0.4315], ["Ga", 0.3333, 1.0, 0.4315], ["Ga", 0.1667, 0.1667, 0.4315], ["Ga", 0.3333, 0.5, 0.4315], ["Ga", 0.5, 0.8333, 0.4315], ["Ga", 0.5, 0.3333, 0.4315], ["Ga", 0.6667, 0.6667, 0.4315], ["Ga", 0.8333, 1.0, 0.4315], ["Ga", 0.6667, 0.1667, 0.4315], ["Ga", 0.8333, 0.5, 0.4315], ["Ga", 0.0, 0.8333, 0.4315], ["Ga", 1.0, 0.3333, 0.4315], ["N", 0.0, 0.5, 0.4179], ["N", 0.1667, 0.8333, 0.4179], ["N", 0.0, 0.0, 0.4179], ["N", 0.1667, 0.3333, 0.4179], ["N", 0.3333, 0.6667, 0.4179], ["N", 0.3333, 0.1667, 0.4179], ["N", 0.5, 0.5, 0.4179], ["N", 0.6667, 0.8333, 0.4179], ["N", 0.5, 0.0, 0.4179], ["N", 0.6667, 0.3333, 0.4179], ["N", 0.8333, 0.6667, 0.4179], ["N", 0.8333, 0.1667, 0.4179], ["Ga", 0.0, 0.5, 0.3762], ["Ga", 0.1667, 0.8333, 0.3762], ["Ga", 0.0, 0.0, 0.3762], ["Ga", 0.1667, 0.3333, 0.3762], ["Ga", 0.3333, 0.6667, 0.3762], ["Ga", 0.3333, 0.1667, 0.3762], ["Ga", 0.5, 0.5, 0.3762], ["Ga", 0.6667, 0.8333, 0.3762], ["Ga", 0.5, 0.0, 0.3762], ["Ga", 0.6667, 0.3333, 0.3762], ["Ga", 0.8333, 0.6667, 0.3762], ["Ga", 0.8333, 0.1667, 0.3762], ["N", 0.1667, 0.6667, 0.3626], ["N", 0.3333, 1.0, 0.3626], ["N", 0.1667, 0.1667, 0.3626], ["N", 0.3333, 0.5, 0.3626], ["N", 0.5, 0.8333, 0.3626], ["N", 0.5, 0.3333, 0.3626], ["N", 0.6667, 0.6667, 0.3626], ["N", 0.8333, 1.0, 0.3626], ["N", 0.6667, 0.1667, 0.3626], ["N", 0.8333, 0.5, 0.3626], ["N", 0.0, 0.8333, 0.3626], ["N", 1.0, 0.3333, 0.3626], ["H", 0.3333, 1.0, 0.3409], ["H", 0.1667, 0.1667, 0.3409], ["H", 0.3333, 0.5, 0.3409], ["H", 0.5, 0.8333, 0.3409], ["H", 0.6667, 0.6667, 0.3409], ["H", 0.6667, 0.1667, 0.3409], ["H", 0.8333, 0.5, 0.3409], ["H", 0.0, 0.8333, 0.3409], ["H", 1.0, 0.3333, 0.3409], ["Ga", 0.9998, 0.4996, 0.0021], ["Ga", 0.1662, 0.833, 0.9999], ["Ga", 0.0072, 0.0044, 0.9931], ["Ga", 0.1711, 0.3372, 0.0032], ["Ga", 0.3405, 0.6632, 0.9953], ["Ga", 0.3384, 0.1643, 0.0032], ["Ga", 0.4994, 0.493, 0.0002], ["Ga", 0.6684, 0.8435, 0.9982], ["Ga", 0.4928, 0.9875, 0.0011], ["Ga", 0.6697, 0.3317, 0.0022], ["Ga", 0.8325, 0.6679, 0.0019], ["Ga", 0.8388, 0.1682, 0.0001], ["N", 0.1735, 0.6676, 0.0114], ["N", 0.3322, 0.9961, 0.0157], ["N", 0.1688, 0.1652, 0.0123], ["N", 0.3372, 0.501, 0.0144], ["N", 0.499, 0.825, 0.0141], ["N", 0.503, 0.3305, 0.0159], ["N", 0.6646, 0.6697, 0.0115], ["N", 0.8417, 0.001, 0.0122], ["N", 0.6664, 0.1599, 0.0128], ["N", 0.8335, 0.5027, 0.0158], ["N", 0.9997, 0.8373, 0.012], ["N", 0.0038, 0.3358, 0.0153], ["Ga", 0.1693, 0.6674, 0.0541], ["Ga", 0.3335, 0.9992, 0.0562], ["Ga", 0.1656, 0.1651, 0.0548], ["Ga", 0.3342, 0.5015, 0.0553], ["Ga", 0.4994, 0.8309, 0.055], ["Ga", 0.5005, 0.3335, 0.0564], ["Ga", 0.6657, 0.6676, 0.0544], ["Ga", 0.8351, 0.9997, 0.054], ["Ga", 0.6666, 0.1652, 0.0549], ["Ga", 0.8332, 0.5005, 0.0564], ["Ga", 0.0004, 0.8354, 0.0544], ["Ga", 0.0001, 0.3336, 0.0561], ["N", 0.0, 0.5, 0.0689], ["N", 0.1667, 0.8333, 0.0689], ["N", 0.0, 0.0, 0.0689], ["N", 0.1667, 0.3333, 0.0689], ["N", 0.3333, 0.6667, 0.0689], ["N", 0.3333, 0.1667, 0.0689], ["N", 0.5, 0.5, 0.0689], ["N", 0.6667, 0.8333, 0.0689], ["N", 0.5, 0.0, 0.0689], ["N", 0.6667, 0.3333, 0.0689], ["N", 0.8333, 0.6667, 0.0689], ["N", 0.8333, 0.1667, 0.0689], ["Ga", 0.0, 0.5, 0.1106], ["Ga", 0.1667, 0.8333, 0.1106], ["Ga", 0.0, 0.0, 0.1106], ["Ga", 0.1667, 0.3333, 0.1106], ["Ga", 0.3333, 0.6667, 0.1106], ["Ga", 0.3333, 0.1667, 0.1106], ["Ga", 0.5, 0.5, 0.1106], ["Ga", 0.6667, 0.8333, 0.1106], ["Ga", 0.5, 0.0, 0.1106], ["Ga", 0.6667, 0.3333, 0.1106], ["Ga", 0.8333, 0.6667, 0.1106], ["Ga", 0.8333, 0.1667, 0.1106], ["N", 0.1667, 0.6667, 0.1242], ["N", 0.3333, 1.0, 0.1242], ["N", 0.1667, 0.1667, 0.1242], ["N", 0.3333, 0.5, 0.1242], ["N", 0.5, 0.8333, 0.1242], ["N", 0.5, 0.3333, 0.1242], ["N", 0.6667, 0.6667, 0.1242], ["N", 0.8333, 1.0, 0.1242], ["N", 0.6667, 0.1667, 0.1242], ["N", 0.8333, 0.5, 0.1242], ["N", 0.0, 0.8333, 0.1242], ["N", 1.0, 0.3333, 0.1242], ["Ga", 0.1667, 0.6667, 0.1659], ["Ga", 0.3333, 1.0, 0.1659], ["Ga", 0.1667, 0.1667, 0.1659], ["Ga", 0.3333, 0.5, 0.1659], ["Ga", 0.5, 0.8333, 0.1659], ["Ga", 0.5, 0.3333, 0.1659], ["Ga", 0.6667, 0.6667, 0.1659], ["Ga", 0.8333, 1.0, 0.1659], ["Ga", 0.6667, 0.1667, 0.1659], ["Ga", 0.8333, 0.5, 0.1659], ["Ga", 0.0, 0.8333, 0.1659], ["Ga", 1.0, 0.3333, 0.1659], ["N", 0.0, 0.5, 0.1795], ["N", 0.1667, 0.8333, 0.1795], ["N", 0.0, 0.0, 0.1795], ["N", 0.1667, 0.3333, 0.1795], ["N", 0.3333, 0.6667, 0.1795], ["N", 0.3333, 0.1667, 0.1795], ["N", 0.5, 0.5, 0.1795], ["N", 0.6667, 0.8333, 0.1795], ["N", 0.5, 0.0, 0.1795], ["N", 0.6667, 0.3333, 0.1795], ["N", 0.8333, 0.6667, 0.1795], ["N", 0.8333, 0.1667, 0.1795], ["Ga", 0.0, 0.5, 0.2212], ["Ga", 0.1667, 0.8333, 0.2212], ["Ga", 0.0, 0.0, 0.2212], ["Ga", 0.1667, 0.3333, 0.2212], ["Ga", 0.3333, 0.6667, 0.2212], ["Ga", 0.3333, 0.1667, 0.2212], ["Ga", 0.5, 0.5, 0.2212], ["Ga", 0.6667, 0.8333, 0.2212], ["Ga", 0.5, 0.0, 0.2212], ["Ga", 0.6667, 0.3333, 0.2212], ["Ga", 0.8333, 0.6667, 0.2212], ["Ga", 0.8333, 0.1667, 0.2212], ["N", 0.1667, 0.6667, 0.2348], ["N", 0.3333, 1.0, 0.2348], ["N", 0.1667, 0.1667, 0.2348], ["N", 0.3333, 0.5, 0.2348], ["N", 0.5, 0.8333, 0.2348], ["N", 0.5, 0.3333, 0.2348], ["N", 0.6667, 0.6667, 0.2348], ["N", 0.8333, 1.0, 0.2348], ["N", 0.6667, 0.1667, 0.2348], ["N", 0.8333, 0.5, 0.2348], ["N", 0.0, 0.8333, 0.2348], ["N", 1.0, 0.3333, 0.2348], ["H", 0.3333, 1.0, 0.2565], ["H", 0.1667, 0.1667, 0.2565], ["H", 0.3333, 0.5, 0.2565], ["H", 0.5, 0.8333, 0.2565], ["H", 0.6667, 0.6667, 0.2565], ["H", 0.6667, 0.1667, 0.2565], ["H", 0.8333, 0.5, 0.2565], ["H", 0.0, 0.8333, 0.2565], ["H", 1.0, 0.3333, 0.2565], ["N", 0.7365, 0.1752, 0.8369], ["N", 0.455, 0.4242, 0.9624], ["O", 0.7143, 0.3976, 0.8588], ["N", 0.4946, 0.2802, 0.9147], ["O", 0.5701, 0.1962, 0.6777], ["O", 0.0116, 0.8297, 0.6809], ["O", 0.6983, 0.7042, 0.9211], ["Si", 0.9825, 0.8319, 0.6479], ["Si", 0.7709, 0.7803, 0.8482], ["N", 0.7227, 0.3437, 0.725], ["Si", 0.5019, 0.8107, 0.8709], ["O", 0.6147, 0.1067, 0.9306], ["Si", 0.8246, 0.4893, 0.9516], ["O", 0.4369, 0.1033, 0.8301], ["N", 0.3292, 0.5148, 0.7292], ["N", 0.9234, 0.2008, 0.6358], ["Si", 0.3259, 0.1619, 0.834], ["O", 0.2088, 0.8718, 0.7201], ["O", 0.0052, 0.5505, 0.7886], ["Si", 0.6131, 0.3677, 0.7425], ["Si", 0.1936, 0.5968, 0.8619], ["Si", 0.1069, 0.9653, 0.7957], ["Si", 0.1994, 0.5918, 0.6641], ["Si", 0.9125, 0.3412, 0.6481], ["O", 0.8178, 0.9418, 0.6952], ["O", 0.7212, 0.905, 0.7691], ["O", 0.9762, 0.147, 0.8457], ["Si", 0.3003, 0.5933, 0.7555], ["N", 0.6431, 0.7929, 0.8697], ["O", 0.257, 0.0502, 0.779], ["O", 0.3518, 0.3378, 0.6906], ["O", 0.6116, 0.753, 0.7272], ["N", 0.141, 0.6429, 0.6893], ["O", 0.2855, 0.0284, 0.6759], ["Si", 0.6985, 0.6259, 0.7976], ["Si", 0.0242, 0.2111, 0.9485], ["Si", 0.5076, 0.3141, 0.9501], ["Si", 0.7461, 0.2751, 0.8661], ["Si", 0.9647, 0.0606, 0.7097], ["O", 0.9109, 0.8999, 0.8623], ["O", 0.0971, 0.077, 0.8904], ["O", 0.7768, 0.6499, 0.8639], ["O", 0.5424, 0.4472, 0.728], ["Si", 0.4947, 0.8466, 0.6509], ["N", 0.1507, 0.0359, 0.8312], ["Si", 0.358, 0.2183, 0.7755], ["Si", 0.6642, 0.5734, 0.6588], ["O", 0.3336, 0.4026, 0.9132], ["Si", 0.8955, 0.2024, 0.8239], ["N", 0.8511, 0.5521, 0.9169], ["N", 0.8898, 0.3521, 0.886], ["O", 0.2827, 0.5072, 0.6667], ["O", 0.8152, 0.6893, 0.6375], ["Si", 0.0454, 0.3678, 0.8963], ["Si", 0.106, 0.5058, 0.8038], ["Si", 0.8778, 0.0333, 0.7707], ["O", 0.8733, 0.1426, 0.7923], ["O", 0.1752, 0.3452, 0.9614], ["O", 0.5578, 0.8602, 0.911], ["O", 0.9753, 0.8378, 0.9191], ["Si", 0.3375, 0.4568, 0.9463], ["N", 0.4288, 0.9168, 0.9633], ["O", 0.3444, 0.6959, 0.8773], ["O", 0.8183, 0.3661, 0.6246], ["Si", 0.9649, 0.6538, 0.7727], ["O", 0.3571, 0.2725, 0.8081], ["Si", 0.5904, 0.7539, 0.761], ["O", 0.662, 0.6862, 0.6791], ["O", 0.1726, 0.888, 0.9625], ["O", 0.527, 0.4758, 0.8741], ["Si", 0.4334, 0.1013, 0.6594], ["O", 0.0326, 0.1775, 0.6842], ["Si", 0.6595, 0.8103, 0.6965], ["O", 0.8938, 0.2082, 0.9632], ["O", 0.0022, 0.3677, 0.8219], ["Si", 0.9659, 0.5264, 0.8977], ["Si", 0.7112, 0.3388, 0.6903], ["Si", 0.513, 0.1346, 0.9084], ["O", 0.4404, 0.7321, 0.769], ["O", 0.3896, 0.1492, 0.9638], ["O", 0.3034, 0.2682, 0.7486], ["O", 0.8372, 0.9722, 0.9108], ["O", 0.3544, 0.0029, 0.9161], ["O", 0.0908, 0.0273, 0.7146], ["Si", 0.0415, 0.049, 0.8563], ["Si", 0.0322, 0.1499, 0.6506], ["O", 0.0717, 0.6314, 0.8733], ["Si", 0.5692, 0.9497, 0.9427], ["O", 0.2032, 0.2815, 0.6394], ["O", 0.2086, 0.4894, 0.7822], ["O", 0.0504, 0.8019, 0.79], ["O", 0.5232, 0.2703, 0.7686], ["Si", 0.3739, 0.3986, 0.7252], ["O", 0.4969, 0.9086, 0.8464], ["N", 0.5021, 0.4881, 0.6413], ["O", 0.2055, 0.6186, 0.8283], ["O", 0.7085, 0.4683, 0.6722], ["O", 0.3606, 0.6056, 0.9578], ["O", 0.0868, 0.7925, 0.6316], ["O", 0.3346, 0.7166, 0.6396], ["O", 0.9271, 0.1057, 0.7392], ["O", 0.619, 0.4945, 0.8202], ["Si", 0.3264, 0.9793, 0.9502], ["O", 0.5883, 0.6177, 0.7741], ["O", 0.0361, 0.2435, 0.9148], ["O", 0.998, 0.0029, 0.7813], ["N", 0.5845, 0.1412, 0.8774], ["O", 0.8481, 0.3311, 0.6785], ["O", 0.1592, 0.438, 0.871], ["O", 0.0785, 0.5021, 0.917], ["O", 0.4221, 0.182, 0.6322], ["Si", 0.5559, 0.075, 0.8437], ["O", 0.987, 0.6596, 0.7384], ["Si", 0.8385, 0.6943, 0.9264], ["Si", 0.3431, 0.4048, 0.6609], ["Si", 0.1357, 0.6999, 0.7218], ["Si", 0.6552, 0.4999, 0.8534], ["O", 0.6193, 0.8536, 0.6325], ["N", 0.0327, 0.0621, 0.9521], ["Si", 0.4149, 0.3431, 0.8918], ["Si", 0.9947, 0.9942, 0.9175], ["O", 0.2146, 0.6698, 0.7466], ["O", 0.6674, 0.9105, 0.9612], ["O", 0.0678, 0.4886, 0.64], ["O", 0.3401, 0.2293, 0.866], ["O", 0.7967, 0.5862, 0.7773], ["N", 0.6689, 0.3584, 0.9624], ["N", 0.0019, 0.9913, 0.6373], ["O", 0.4731, 0.9833, 0.642], ["Si", 0.6943, 0.8314, 0.9042], ["N", 0.7678, 0.7768, 0.8141], ["Si", 0.1541, 0.9423, 0.6983], ["O", 0.9582, 0.4951, 0.9649], ["O", 0.8268, 0.6448, 0.9612], ["O", 0.5396, 0.8442, 0.6832]]}, "definitions": "The barrier for holes is the channel's valence edge less the insulator's, and that for electrons is the insulator's conduction edge less the channel's. By our own rule, the glass's valence edge passes over one filled level for every 20 anions, which in oxides usually puts it 0.2 to 0.7 eV under the highest, and with nitrogen can put it further. Its conduction edge passes over up to as many empty levels that are spread over fewer than ten atoms.", "notes_on_the_results": {"why_null": "Most of this design's stacks have no gap, so charge can cross their interfaces and pin the line-up. The mean barriers are left null, as are those of each stack with no gap."}, "run_times": ["r²SCAN and HSE06 on the channel's crystal (4 atoms): 11 s on 16 vCPUs (Intel Xeon).", "melt, quench and vibrations of the glass with PET-MAD, 6 runs (121 atoms): 1,526 to 1,768 s each on 4 vCPUs (Intel Xeon).", "r²SCAN relaxation of the glass in the DFT code, 6 runs (121 atoms): 119 to 493 s each on 16 vCPUs (AMD EPYC, Intel Xeon).", "levels of the glass in the DFT code, once with HSE06 and twice with dielectric-dependent PBE0, 6 runs (121 atoms): 172 to 542 s each on 16 vCPUs (AMD EPYC, Intel Xeon).", "melt and quench of the insulator on the channel with PET-MAD, 10 runs (303 atoms): 851 to 1,720 s each on 16 vCPUs (AMD EPYC, Intel Xeon).", "r²SCAN relaxation of the stack in the DFT code, 10 runs (393 atoms): 358 to 1,155 s each on 16 vCPUs (AMD EPYC, Intel Xeon)."]}